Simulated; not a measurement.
{"formula": "CsF", "space_group": "Fm-3m", "property": "the electronic and static permittivities, Born charges and optical vibrations at Γ", "method": {"name": "the dielectric response, starting from the crystal as relaxed in LDA", "program": "our DFT code", "run_in": "LDA", "as_run": ["Our DFT code calculated the response to a field and the vibrations at Γ by perturbation theory in LDA, for the relaxed crystal."], "by_quantity": ["birefringence: LDA, of the electrons alone, at long wavelengths; in size", "refractive index: LDA, of the electrons alone, at long wavelengths"], "in_general": "Perturbation theory gives the electronic permittivity and, except in most magnets, the Born charges. Where it can't take the ground state's functional, another stands in. Harmonic vibrations give the ions' part. Against measurements, r²SCAN's electronic permittivity was typically 5% off (HSE06's 2%), at worst 31% high or 66% low, and the top frequency 3%. Across 120 crystals, r²SCAN's static permittivity was typically 4% off below 20, and 21% above. Our DFT code gives the electrons' response and force constants. A repeat uses VASP. Our own scripts take slopes where runs give only forces or Berry phases, impose symmetry and sum rules, find the modes, and apply Gonze and Lee's formulas."}, "notes": ["Our DFT code calculated the response to a field and the vibrations at Γ by perturbation theory in LDA, for the relaxed crystal."], "values": {"electronic_permittivity": 2.53, "static_permittivity": 8.6, "refractive_index": 1.592, "birefringence": 0, "lowest_optical_vibration_at_Γ_in_cm⁻¹": 136, "highest_vibration_at_Γ_without_the_longitudinal_shift_in_cm⁻¹": 136, "highest_vibration_at_Γ_with_the_longitudinal_shift_in_cm⁻¹": 250}, "structure": {"cell": {"a": 5.812}, "sites": [["Cs", "4a", 0, 0, 0], ["F", "4b", 0.5, 0.5, 0.5]], "relaxed_in": "LDA", "starting_structure": "a measured one from the Crystallography Open Database"}, "notes_on_the_results": {"notes": ["Electronic permittivity ε∞, with the ions held: 2.53. Well below the gap and above the vibrations, the mean gives a refractive index of 1.592.", "Born charges in e, as means over directions: Cs +1.36, F −1.36.", "Static permittivity, with the ions free and the cell held: 8.56. The ions' part comes from the vibration at 136 cm⁻¹, whose kinetic energy is 87% F and 13% Cs.", "Optical vibrations at Γ, without the longitudinal shift, in cm⁻¹: 136* (×3). Those marked * are infrared-active. With the field that a long polar wave brings, the highest frequency in any direction is 250 cm⁻¹."]}, "run_times": {"this_calculation": ["Our DFT code, LDA DFPT Γ-point phonons, permittivity and Born charges with their ground state (2 atoms, 6×6×6 k-mesh): 4 s on 4 vCPUs (AMD EPYC)."]}}